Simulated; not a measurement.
{"formula": "BaBPO5", "space_group": "P3_221", "property": "shifts of the vibrations at Γ with pressure", "method": {"name": "harmonic modes at Γ, from force constants by perturbation theory in r²SCAN, in cells with 2% less and more volume, with the shape and atoms relaxed", "program": "The DFT code, with our own scripts for the modes and their slopes", "known_error": "In our tests on 14 insulators without moments, half of 62 measured slopes, all under 10 cm⁻¹ per GPa, were met within 0.4, and nine in ten within 1.1."}, "notes": ["A Grüneisen parameter is −d ln ν/d ln V, and a slope is that times the frequency over the bulk modulus, both at zero pressure and 0 K.", "In our tests, two codes' Grüneisen parameters differed by up to 0.15 for lines above 170 cm⁻¹, and mostly by up to 0.4 for those from 90 to 150, and none under 90 was compared. For a line near 90 cm⁻¹ that pressure softens fast, they were −5.9 and −4.4.", "Polar modes are taken at their transverse frequencies.", "The remaining notes are on the crystal's structure and ground state.", "The gap in r²SCAN is typically 20 to 30% too narrow, by our tests."], "values": {"highest_mode_slope_cm-1_per_GPa": 5.4, "highest_mode_gruneisen_parameter": 0.4, "least_gruneisen_parameter_of_modes_from_50_cm-1": -0.7, "modes": [{"frequency_cm-1": 85, "symmetry": "E", "allowed_in": "Raman and infrared", "gruneisen_parameter": 0.0, "slope_cm-1_per_GPa": 0.0, "kinetic_energy_and_motion": "Ba 66%, O 30%"}, {"frequency_cm-1": 88, "symmetry": "A1", "allowed_in": "Raman", "gruneisen_parameter": 2.7, "slope_cm-1_per_GPa": 2.6, "kinetic_energy_and_motion": "Ba 99%"}, {"frequency_cm-1": 91, "symmetry": "A2", "allowed_in": "infrared", "gruneisen_parameter": -0.7, "slope_cm-1_per_GPa": -0.8, "kinetic_energy_and_motion": "O 71%, Ba 23%"}, {"frequency_cm-1": 95, "symmetry": "E", "allowed_in": "Raman and infrared", "gruneisen_parameter": 1.5, "slope_cm-1_per_GPa": 1.6, "kinetic_energy_and_motion": "Ba 92%"}, {"frequency_cm-1": 100, "symmetry": "A2", "allowed_in": "infrared", "gruneisen_parameter": 0.3, "slope_cm-1_per_GPa": 0.4, "kinetic_energy_and_motion": "Ba 55%, O 28%, P 17%"}, {"frequency_cm-1": 116, "symmetry": "E", "allowed_in": "Raman and infrared", "gruneisen_parameter": 0.4, "slope_cm-1_per_GPa": 0.5, "kinetic_energy_and_motion": "O 63%, Ba 31%"}, {"frequency_cm-1": 126, "symmetry": "A2", "allowed_in": "infrared", "gruneisen_parameter": 3.6, "slope_cm-1_per_GPa": 5.1, "kinetic_energy_and_motion": "O 86%"}, {"frequency_cm-1": 129, "symmetry": "E", "allowed_in": "Raman and infrared", "gruneisen_parameter": 3.1, "slope_cm-1_per_GPa": 4.5, "kinetic_energy_and_motion": "O 46%, Ba 41%"}, {"frequency_cm-1": 147, "symmetry": "A2", "allowed_in": "infrared", "gruneisen_parameter": 2.0, "slope_cm-1_per_GPa": 3.4, "kinetic_energy_and_motion": "Ba 45%, O 40%"}, {"frequency_cm-1": 156, "symmetry": "A2", "allowed_in": "infrared", "gruneisen_parameter": 3.9, "slope_cm-1_per_GPa": 6.8, "kinetic_energy_and_motion": "O 67%, Ba 20%"}, {"frequency_cm-1": 175, "symmetry": "E", "allowed_in": "Raman and infrared", "gruneisen_parameter": 2.0, "slope_cm-1_per_GPa": 4.0, "kinetic_energy_and_motion": "O 76%"}, {"frequency_cm-1": 220, "symmetry": "A1", "allowed_in": "Raman", "gruneisen_parameter": 0.59, "slope_cm-1_per_GPa": 1.5, "kinetic_energy_and_motion": "O 97%"}, {"frequency_cm-1": 228, "symmetry": "E", "allowed_in": "Raman and infrared", "gruneisen_parameter": 0.94, "slope_cm-1_per_GPa": 2.4, "kinetic_energy_and_motion": "O 73%, P 21%"}, {"frequency_cm-1": 260, "symmetry": "E", "allowed_in": "Raman and infrared", "gruneisen_parameter": 1.27, "slope_cm-1_per_GPa": 3.8, "kinetic_energy_and_motion": "O 77%, P 22%"}, {"frequency_cm-1": 268, "symmetry": "A1", "allowed_in": "Raman", "gruneisen_parameter": 1.08, "slope_cm-1_per_GPa": 3.3, "kinetic_energy_and_motion": "O 79%, P 19%"}, {"frequency_cm-1": 282, "symmetry": "E", "allowed_in": "Raman and infrared", "gruneisen_parameter": 0.47, "slope_cm-1_per_GPa": 1.5, "kinetic_energy_and_motion": "O 92%"}, {"frequency_cm-1": 346, "symmetry": "A2", "allowed_in": "infrared", "gruneisen_parameter": 0.53, "slope_cm-1_per_GPa": 2.1, "kinetic_energy_and_motion": "O 87%"}, {"frequency_cm-1": 356, "symmetry": "A1", "allowed_in": "Raman", "gruneisen_parameter": 0.3, "slope_cm-1_per_GPa": 1.2, "kinetic_energy_and_motion": "O 89%"}, {"frequency_cm-1": 367, "symmetry": "E", "allowed_in": "Raman and infrared", "gruneisen_parameter": 0.43, "slope_cm-1_per_GPa": 1.8, "kinetic_energy_and_motion": "O 89%"}, {"frequency_cm-1": 394, "symmetry": "E", "allowed_in": "Raman and infrared", "gruneisen_parameter": 0.54, "slope_cm-1_per_GPa": 2.4, "kinetic_energy_and_motion": "O 92%"}, {"frequency_cm-1": 416, "symmetry": "A1", "allowed_in": "Raman", "gruneisen_parameter": 0.51, "slope_cm-1_per_GPa": 2.4, "kinetic_energy_and_motion": "O 96%"}, {"frequency_cm-1": 462, "symmetry": "E", "allowed_in": "Raman and infrared", "gruneisen_parameter": 0.61, "slope_cm-1_per_GPa": 3.2, "kinetic_energy_and_motion": "O 93%"}, {"frequency_cm-1": 512, "symmetry": "E", "allowed_in": "Raman and infrared", "gruneisen_parameter": 0.08, "slope_cm-1_per_GPa": 0.5, "kinetic_energy_and_motion": "O 74%, P 23%"}, {"frequency_cm-1": 512, "symmetry": "A2", "allowed_in": "infrared", "gruneisen_parameter": 0.36, "slope_cm-1_per_GPa": 2.1, "kinetic_energy_and_motion": "O 66%, P 24%"}, {"frequency_cm-1": 526, "symmetry": "A1", "allowed_in": "Raman", "gruneisen_parameter": 0.1, "slope_cm-1_per_GPa": 0.6, "kinetic_energy_and_motion": "O 61%, P 38%"}, {"frequency_cm-1": 539, "symmetry": "E", "allowed_in": "Raman and infrared", "gruneisen_parameter": 0.34, "slope_cm-1_per_GPa": 2.1, "kinetic_energy_and_motion": "O 69%, P 19%"}, {"frequency_cm-1": 543, "symmetry": "A2", "allowed_in": "infrared", "gruneisen_parameter": 0.14, "slope_cm-1_per_GPa": 0.9, "kinetic_energy_and_motion": "O 65%, B 30%"}, {"frequency_cm-1": 567, "symmetry": "E", "allowed_in": "Raman and infrared", "gruneisen_parameter": 0.32, "slope_cm-1_per_GPa": 2.0, "kinetic_energy_and_motion": "O 59%, P 27%"}, {"frequency_cm-1": 610, "symmetry": "A2", "allowed_in": "infrared", "gruneisen_parameter": 0.25, "slope_cm-1_per_GPa": 1.8, "kinetic_energy_and_motion": "O 69%, B 16%"}, {"frequency_cm-1": 649, "symmetry": "E", "allowed_in": "Raman and infrared", "gruneisen_parameter": 0.42, "slope_cm-1_per_GPa": 3.1, "kinetic_energy_and_motion": "O 89%"}, {"frequency_cm-1": 670, "symmetry": "A1", "allowed_in": "Raman", "gruneisen_parameter": 0.3, "slope_cm-1_per_GPa": 2.2, "kinetic_energy_and_motion": "O 99%"}, {"frequency_cm-1": 748, "symmetry": "E", "allowed_in": "Raman and infrared", "gruneisen_parameter": 0.31, "slope_cm-1_per_GPa": 2.6, "kinetic_energy_and_motion": "O 60%, B 32%"}, {"frequency_cm-1": 810, "symmetry": "A2", "allowed_in": "infrared", "gruneisen_parameter": 0.75, "slope_cm-1_per_GPa": 6.9, "kinetic_energy_and_motion": "O 56%, B 44%; stretches B–O"}, {"frequency_cm-1": 858, "symmetry": "E", "allowed_in": "Raman and infrared", "gruneisen_parameter": 0.54, "slope_cm-1_per_GPa": 5.2, "kinetic_energy_and_motion": "B 61%, O 39%; stretches B–O"}, {"frequency_cm-1": 874, "symmetry": "A2", "allowed_in": "infrared", "gruneisen_parameter": 0.46, "slope_cm-1_per_GPa": 4.6, "kinetic_energy_and_motion": "P 40%, O 31%, B 30%; stretches P–O"}, {"frequency_cm-1": 889, "symmetry": "E", "allowed_in": "Raman and infrared", "gruneisen_parameter": 0.58, "slope_cm-1_per_GPa": 5.8, "kinetic_energy_and_motion": "O 76%, P 21%; stretches P–O"}, {"frequency_cm-1": 934, "symmetry": "E", "allowed_in": "Raman and infrared", "gruneisen_parameter": 0.68, "slope_cm-1_per_GPa": 7.2, "kinetic_energy_and_motion": "O 60%, B 30%; stretches B–O"}, {"frequency_cm-1": 938, "symmetry": "A1", "allowed_in": "Raman", "gruneisen_parameter": 0.42, "slope_cm-1_per_GPa": 4.5, "kinetic_energy_and_motion": "B 54%, O 46%"}, {"frequency_cm-1": 975, "symmetry": "A2", "allowed_in": "infrared", "gruneisen_parameter": 0.62, "slope_cm-1_per_GPa": 6.8, "kinetic_energy_and_motion": "B 50%, O 48%; stretches B–O"}, {"frequency_cm-1": 1018, "symmetry": "E", "allowed_in": "Raman and infrared", "gruneisen_parameter": 0.44, "slope_cm-1_per_GPa": 5.1, "kinetic_energy_and_motion": "O 45%, B 44%"}, {"frequency_cm-1": 1035, "symmetry": "A1", "allowed_in": "Raman", "gruneisen_parameter": 0.55, "slope_cm-1_per_GPa": 6.5, "kinetic_energy_and_motion": "O 66%, B 32%; stretches B–O"}, {"frequency_cm-1": 1093, "symmetry": "E", "allowed_in": "Raman and infrared", "gruneisen_parameter": 0.38, "slope_cm-1_per_GPa": 4.7, "kinetic_energy_and_motion": "O 58%, B 23%, P 19%; stretches P–O"}, {"frequency_cm-1": 1100, "symmetry": "A1", "allowed_in": "Raman", "gruneisen_parameter": 0.36, "slope_cm-1_per_GPa": 4.5, "kinetic_energy_and_motion": "O 65%, P 34%; stretches P–O"}, {"frequency_cm-1": 1159, "symmetry": "E", "allowed_in": "Raman and infrared", "gruneisen_parameter": 0.38, "slope_cm-1_per_GPa": 5.0, "kinetic_energy_and_motion": "O 52%, B 33%, P 15%; stretches B–O"}, {"frequency_cm-1": 1191, "symmetry": "A2", "allowed_in": "infrared", "gruneisen_parameter": 0.35, "slope_cm-1_per_GPa": 4.7, "kinetic_energy_and_motion": "O 55%, P 45%; stretches P–O"}, {"frequency_cm-1": 1193, "symmetry": "E", "allowed_in": "Raman and infrared", "gruneisen_parameter": 0.4, "slope_cm-1_per_GPa": 5.4, "kinetic_energy_and_motion": "O 53%, P 39%; stretches P–O"}], "bulk_modulus_GPa": 88, "percent_change_of_axes_for_1_percent_of_volume": {"a": 0.38, "c": 0.23}}, "structure": {"cell": {"a": 7.136, "c": 6.996}, "sites": [["Ba", "3a", 0.3939, 0, "2/3"], ["B", "3a", 0.9069, 0, "2/3"], ["P", "3b", 0.3891, 0, "1/6"], ["O", "3b", 0.9596, 0, "1/6"], ["O", "6c", 0.1391, 0.3216, 0.9633], ["O", "6c", 0.1433, 0.5702, 0.7006]], "relaxed_in": "r²SCAN", "starting_structure": "a measured one from the Crystallography Open Database"}, "ground_state": {"method": "r²SCAN", "program": "dft", "energy_above_hull_meV_per_atom": 0, "magnetic_order": "none"}, "notes_on_the_results": {"notes": ["A separate calculation of its harmonic spectrum, by frozen waves, found no imaginary mode at its own wavevectors."]}, "run_times": {"this_property": ["r²SCAN relaxation in a fixed cell, 5 runs (24 atoms, 144 k-points): from 11 s (1 step) to 34 s (3 steps) on 16 vCPUs (AMD EPYC), summing to 1.9 min.", "r²SCAN DFPT Γ-point phonons with their ground state, 3 runs (24 atoms, 48 k-points): 40 to 47 s each on 16 vCPUs (AMD EPYC), summing to 2.1 min.", "Together these used 65 vCPU-minutes."]}}